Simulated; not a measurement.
{"film": "amorphous In–Ga oxide (In:Ga = 2:1)", "defect": "one H in an oxygen vacancy", "method": "Plane-wave PAW DFT in VASP 6.6.1, with the potentials In_d, Ga_d_GW, Zn, O and H, at 450 eV, in a periodic amorphous cell of about 72 metal atoms, made self-consistent at the one k-point (¼, ¼, ¼). Each run begins with a rough one in PBEsol, which in a charged cell gives a BRMIX warning, as it starts from neutral atoms. Every run is a single point at a structure that r²SCAN relaxed in our DFT code, in a cell that a learned potential had quenched. A defect's structure is a minimum from a search about one site. It needn't be the lowest there, nor its charge the stable one. The cell has one defect for about 100 O, and a uniform background cancels any charge. Its O are matched to the perfect film's by the least movement, which also names any vacant site, and a distance from the defect is from the nearest of that site and its H. r²SCAN and LAK are meta-GGAs, and HSE06 is a screened hybrid. A shift is a core electron's binding energy, as XPS sees it, less its element's mean in the perfect cell. An initial-state shift has no hole, and is that of the depth of r²SCAN's 1s level, for the metals too. A shift with the hole comes from the cost in total energy of taking an electron from one atom's O 1s, In 3d, Ga 2p or Zn 2p shell and out of the cell, while the valence electrons relax, without spin, and the atoms and the other core electrons are held. That cost less the 1s level's depth is set against its mean over eight O, or two atoms of that metal, drawn at random from the perfect cell, and the difference is added to the initial-state shift. A defect's cell is aligned with the perfect one on the levels of the half of the atoms that lie furthest from the defect. The atoms described are any hydroxyl's O, the nearest metal to any H on metal and, where electrons are trapped, the nearby metal or pair of metals whose spheres gain most s electrons in r²SCAN. Beside an H, those must also match the metals that hold the electrons in our DFT code. If that leaves no O or no metal, the most changed one is added, which is that within 4 Å whose 1s level the defect moves most, up or down. In, Ga and Zn count as bonded to O within 2.65, 2.35 and 2.5 Å, and to H within 2.45, 2.2 and 2.25, and H to O within 1.3.", "film's_making": "The film is modelled by 8 cubic, periodic and stoichiometric cells of 180 atoms, with no surface and no hydrogen of their own. A learned potential cooled each from a melt, at 10 K/ps from 1,900 to 700 K, at no pressure. r²SCAN relaxed the cells to zero pressure, though a cube keeps a shear stress of about 1 GPa, and aged them: it put a vacancy (neutral, and +2) or a proton at each O, or a hydride beside each metal atom, relaxed, undid that and relaxed again, and kept any form that was over 0.04 eV lower with no O–O or metal–metal bond. A wider search can still find lower ones. A sputtered or ALD film isn't made so, and its structure may differ.", "known_errors": "An initial-state shift can have the wrong sign beside a defect: in our first 450 or so defects, r²SCAN's hole added 0.4 to 1.0 eV at a hydroxyl, and took 0.3 to 1.0 eV from a metal with trapped electrons, 0.2 ± 0.1 from a hydride's metal and 0.1 ± 0.2 from an O beside a vacancy. Beside a charged defect that was alone, with no free carriers, the shifts would be roughly 0.2 eV higher for each positive charge and lower for each negative one, which can be 100% of them, and that isn't added. The few drawn atoms leave the zero of the shifts with a hole unsure by about 0.04 eV, or 8% of a shift of 0.5 eV. In five defects' cells, a cutoff of 600 eV or four k-points moved r²SCAN's shifts by at most 0.01 eV, or 2% of their mean size. Between gases, such shifts were within about 5% of those of PySCF with all electrons, though each metal had only two or three gases. No larger cell was tried, and no second code has repeated a film.", "lab_check": "Against hydroxyls' measured O 1s shifts in eight crystalline hydroxides and oxyhydroxides, r²SCAN's were 14% (0.16 eV) off on average, mostly too small, which passes our bar of 25%. LAK's and HSE06's were 12% off. In amorphous InGaZnO₄, ZnGa₂O₄ and ZnAl₂O₄, seven separations of O 1s from a metal's line, less the same in that metal's own oxide, were 92% (0.23 eV) off in r²SCAN, which misses that bar, though the sources themselves scatter by 0.1 to 0.3 eV. The shifts of metal–metal bonds in GaSe and InSe had the right sign and were 33% too small, but are too few for a test. No shift at a vacancy or a hydride was checked.", "series": "XPS shifts: single H atoms in oxygen vacancies in amorphous In–Ga oxide (In:Ga = 2:1)", "cell": {"name": "cell 8, site 142", "atoms_with_no_defect": "In48 Ga24 O108", "side_Å": 13.11, "film's_density_g/cm³": 6.44}, "charge": "+1", "hydrogen_is": "H on metal", "metals_about_the_vacant_site_in_the_perfect_film": "In2Ga", "atoms_within_4_Å_of_the_defect_or_described_below,_by_their_numbers_in_this_cell,_xyz_in_Å": "the vacant site: 0.15 0.37 -0.13; H 179: 0.00 0.00 0.00; Ga 67: 0.96 -1.00 0.82; In 20: -1.92 -0.32 -0.77; O 93: -1.50 1.81 -0.91; In 39: 0.54 2.46 -1.58; O 165: 2.20 -1.40 -0.53; O 115: -0.90 -0.81 -2.52; O 103: 1.21 -0.34 2.50; O 82: -2.31 -0.41 1.54; O 92: 0.03 -2.58 1.14; O 95: 1.58 0.87 -2.61; O 144: 1.02 2.88 1.52; In 42: 1.15 -1.17 -2.71; O 138: -2.02 -2.49 -0.20; Ga 71: -1.76 -2.21 1.82; In 23: -1.12 3.29 0.99; O 149: 2.58 2.62 -0.83; Ga 66: 2.77 2.29 1.12; O 162: 3.74 0.73 0.64; O 83: 0.49 -3.27 -1.83; In 6: 0.77 1.74 3.37; O 106: -1.33 2.16 2.89; O 108: -0.17 4.24 -0.63", "atoms": [{"line": "O 1s of atom 93", "is": "the most changed O within 4 Å", "neighbours_(and_how_many_O_each_metal_has)": "In at 2.16 Å (5 O), In at 2.18 Å (5 O), In at 2.24 Å (5 O), In at 2.44 Å (6 O)", "from_the_defect_Å": 2.33, "in_the_perfect_film": "In at 2.06 Å (5 O), In at 2.15 Å (6 O), In at 2.28 Å (6 O), In at 2.42 Å (6 O)", "moved_from_there_Å": 0.25, "initial-state_shift_in_r²SCAN_eV": 0.82, "of_which_the_change_from_the_perfect_film_eV": 0.61, "shift_with_the_hole_eV": {"r²SCAN": 0.39, "LAK": 0.39, "HSE06": 0.42}}, {"line": "Ga 2p of atom 67", "is": "the nearest metal to an H on metal", "neighbours": "O at 1.82, 1.86 and 1.88 Å; H at 1.61 Å; nearest metal Ga at 3.14 Å", "from_the_defect_Å": 1.61, "in_the_perfect_film": "O at 1.81, 1.84, 1.89 and 1.89 Å; nearest metal Ga at 3.22 Å", "moved_from_there_Å": 0.13, "initial-state_shift_in_r²SCAN_eV": 0.48, "of_which_the_change_from_the_perfect_film_eV": 0.51, "shift_with_the_hole_eV": {"r²SCAN": 0.31, "LAK": 0.3, "HSE06": 0.31}}], "other_atoms_within_4_Å": {"columns": "the atom (and its neighbours), its distance from the defect in Å, its initial-state shift in r²SCAN, and the change in that from the perfect film, in eV", "rows": ["In 20 (5 O and 1 H, was 6 O) 2.09 0.63 0.53", "In 39 (5 O, was 6 O) 2.58 0.33 0.26", "O 165 (In2Ga2) 2.66 0.71 0.19", "O 115 (In2Ga) 2.80 -0.14 0.20", "O 103 (In2Ga2) 2.80 0.12 0.15", "O 82 (In3Ga) 2.81 0.36 0.06", "O 92 (InGa2) 2.82 0.39 0.12", "O 95 (In3) 2.90 -0.18 0.12", "O 144 (In3Ga) 3.13 0.20 0.18", "In 42 (6 O) 3.16 0.49 0.05", "O 138 (In2Ga2) 3.22 0.44 0.05", "Ga 71 (5 O) 3.36 -0.11 0.04", "In 23 (6 O) 3.38 0.29 0.09", "O 149 (In2Ga2) 3.39 0.68 0.22", "Ga 66 (5 O) 3.49 0.01 0.07", "O 162 (InGa2) 3.69 -0.27 0.09", "O 83 (In3Ga) 3.78 0.72 0.00", "In 6 (6 O) 3.81 -0.12 0.03", "O 106 (In4) 3.81 0.08 0.03", "O 108 (In3) 3.92 -0.45 0.26"]}, "initial-state_shifts_in_r²SCAN_of_the_cell's_107_O": {"mean_change_from_the_perfect_film_of_the_14_within_4_Å_eV": 0.16, "greatest_eV": {"here": 0.82, "at_the_same_sites_in_the_perfect_film": 0.8}, "number_over_+0.8_eV": {"here": 2, "at_the_same_sites_in_the_perfect_film": 1}}, "rough_addition_to_the_shifts_beside_the_defect_if_it_were_alone,_with_no_background_or_free_carriers,_as_a_point_charge_in_the_film's_calculated_static_permittivity_eV": 0.17, "mean_seconds_for_one_hole_on_16_vCPUs,_with_the_last_two_starting_from_r²SCAN's_orbitals": {"the start in PBEsol": 240, "r²SCAN": 415, "LAK": 770, "HSE06": 2957}, "run_times": ["r²SCAN ground state, with core levels and field gradients, in VASP, 2 runs (180 atoms): 670 to 1,064 s each on 16 vCPUs (Intel Xeon).", "single points with a core hole in r²SCAN, then LAK, then HSE06, in VASP, 2 runs (180 atoms): 3,949 to 4,819 s each on 16 vCPUs (AMD EPYC).", "LAK ground state, with core levels and field gradients, in VASP (180 atoms): 972 s on 16 vCPUs (AMD EPYC).", "HSE06 ground state, with core levels and field gradients, in VASP (180 atoms): 3,969 s on 16 vCPUs (AMD EPYC)."]}